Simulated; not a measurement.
{"formula": "La4PtAgAu2", "space_group": "R-3m", "property": "plasma frequency and Fermi velocity", "method": {"name": "r²SCAN", "program": "The DFT code and BoltzTraP2 26.3.1", "known_error": "In our tests on 28 metals, its plasma frequencies missed the measured ones by 13% in the median and were mostly too high, most of all in the magnets Fe and FeSn, at 1.7 and 2.6 times the measured."}, "notes": ["BoltzTraP2 interpolated the bands from 1794 irreducible k-points. The sums over the Fermi surface are at 300 K, without spin–orbit coupling. The plasma frequency is Drude's, unscreened. All electrons are taken to have one mean free path λ, which isn't calculated. Correlations that make electrons heavier are left out."], "structure": {"cell": {"a": 5.306, "c": 26.001}, "sites": [["La", "6c", 0, 0, 0.1183], ["La", "6c", 0, 0, 0.3681], ["Pt", "3a", 0, 0, 0], ["Ag", "3b", 0, 0, 0.5], ["Au", "6c", 0, 0, 0.2395]], "relaxed_in": "r²SCAN", "starting_structure": "a calculated one from the Alexandria database"}, "values": {"plasma_frequency_eV": 4.25, "rms_fermi_velocity_1e5_m_per_s": 4.62, "resistivity_times_mean_free_path_1e-16_ohm_m2": 13.4, "lowest_plasma_frequency_eV": 4.06, "highest_plasma_frequency_eV": 4.35, "resistivity_times_mean_free_path_along_best_axis_1e-16_ohm_m2": 12.8, "resistivity_times_mean_free_path_along_worst_axis_1e-16_ohm_m2": 14.8}, "ground_state": {"method": "r²SCAN", "program": "dft", "energy_above_hull_meV_per_atom": 60, "magnetic_order": "none"}, "notes_on_the_results": {"notes": ["The plasma frequency is 4.35 eV in the ab plane and 4.06 along c, with a root mean square of 4.25. On their own k-mesh, these sums have 0.86 states per eV and atom at the Fermi level.", "The resistivity times λ is 12.8 × 10⁻¹⁶ Ω m² in the ab plane and 14.8 along c, with a harmonic mean of 13.4."]}, "run_times": {"this_property": ["r²SCAN single point with band energies (8 atoms, 256 k-points, bands at 48 k-points): 21 s on 4 vCPUs (AMD EPYC).", "r²SCAN single point with band energies, 9 runs (8 atoms, 256 k-points): from 11 s (bands at 132 k-points) to 27 s (bands at 897 k-points) on 16 vCPUs (AMD EPYC), summing to 2.8 min.", "BoltzTraP2, band interpolation and Boltzmann transport, 5 runs (8 atoms, 6 bands): from 4 s (48 irreducible k-points) to 22 s (1,794 irreducible k-points) on 4 vCPUs (AMD EPYC), summing to 42 s.", "Together these used 48 vCPU-minutes."]}}